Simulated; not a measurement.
{"formula": "SrV2O6", "space_group": "P-31m", "property": "spin–orbit splittings at the band edges", "method": {"name": "r²SCAN with spin–orbit coupling", "program": "dft", "known_error": "In our tests on 11 semiconductors with no atom heavier than tellurium, r²SCAN's split-off energies were typically 5% under the measured ones (in Carrier and Wei, arXiv:cond-mat/0403409), while its gaps are usually too narrow, and its spin splittings have had only one test against measurement (Sakano et al., arXiv:1205.3005)."}, "notes": ["The bands, and so the gap, were made self-consistent with spin–orbit coupling, with no atom moved.", "The crystal has an inversion, which with time reversal keeps every level twofold, so no band's spins are split.", "Coordinates of k are in the reciprocal axes of the conventional cell.", "The remaining notes are on the crystal's structure and ground state.", "The gap in r²SCAN is typically 20 to 30% too narrow, by our tests."], "structure": {"cell": {"a": 4.973, "c": 5.33}, "sites": [["Sr", "1a", 0, 0, 0], ["V", "2d", "1/3", "2/3", 0.5], ["O", "6k", 0.3969, 0, 0.2993]], "relaxed_in": "r²SCAN", "starting_structure": "a calculated one from the Open Quantum Materials Database"}, "values": {"r²SCAN_gap_without_the_coupling_eV": 1.93, "r²SCAN_gap_with_the_coupling_eV": 1.92, "valence_top_at": "Γ", "conduction_bottom_at": "near k = (0.67, −0.33, 0.33)", "valence_spin_splitting_meV": 0, "valence_spin_splitting_coefficient_α_eV_Å": 0, "conduction_spin_splitting_meV": 0, "conduction_spin_splitting_coefficient_α_eV_Å": 0}, "ground_state": {"method": "r²SCAN", "program": "dft", "energy_above_hull_meV_per_atom": 80, "magnetic_order": "none"}, "notes_on_the_results": {"notes": ["Without the coupling, the valence edge at Γ has three levels within 181 meV. With it, the second pair of levels there lies 168 meV lower than the first, and the third 201 meV lower. The closest fit to one threefold level has a split-off energy of 46 meV. That doesn't count as a value, since unrelated levels can fit so small an energy by chance.", "Without the coupling, the conduction edge isn't a threefold level that lies clear of the other bands, so it gets no split-off energy.", "The remaining notes are on the crystal's structure and ground state.", "The crystal lies 80 meV per atom above another structure of this formula, a measured one (COD 1540209) in space group Pnma."]}, "run_times": {"this_property": ["r²SCAN+SOC single point with band energies (9 atoms, 96 k-points, with a search for the band edges over many further k-points): 7 s on 16 vCPUs (AMD EPYC)."]}}